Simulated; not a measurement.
{"formula": "AgInTeSe", "space_group": "Cc", "property": "refractive index and optical absorption", "method": {"name": "r²SCAN+rVV10 by independent particles, moved to HSE06's gap, without excitons, local fields, phonons or spin–orbit coupling", "program": "dft", "known_error": "In our tests on 54 crystals with direct gaps over 1.2 eV, it missed the refractive index measured below the gap by 3% on average, while Abbe numbers were about a quarter too high, and absorption near the edge was often only half the measured."}, "notes": ["The onsets share the error of HSE06's gap. In our tests on 80 compounds of Cu or Ag, HSE06 missed the measured gap by 0.35 eV on average, and was usually too narrow.", "The remaining notes are on the crystal's structure and ground state.", "r²SCAN+rVV10 puts Cu's and Ag's filled d levels too high, so such a compound's gap is typically 0.6 to 1.1 eV too narrow, and can close.", "With spin–orbit coupling a gap in r²SCAN+rVV10 is usually too narrow, so it needn't be nearer the real one than the gap without."], "caution": "Some of these results are doubtful; see the notes after them.", "structure": {"cell": {"a": 8.888, "b": 8.899, "c": 7.527, "beta": 125.23}, "sites": [["Ag", "4a", 0, 0.1396, 0], ["In", "4a", 0.0198, 0.383, 0.4984], ["Te", "4a", 0.135, 0.1214, 0.7482], ["Se", "4a", 0.1362, 0.3796, 0.2495]], "relaxed_in": "r²SCAN+rVV10", "starting_structure": "a calculated one from the Open Quantum Materials Database"}, "values": {"refractive_index_at_long_wavelengths": 2.9, "electronic_permittivity": 8.44, "refractive_index_at_589_nm": 3.25, "refractive_index_at_589_nm_by_polarisation": {"at 53° from c": 3.22, "at 18° from a": 3.27, "along b": 3.27}, "birefringence_at_long_wavelengths": 0.015, "birefringence_at_589_nm": 0.044, "abbe_number": null, "onset_of_direct_absorption_at_1_per_μm_eV": 1.06, "onset_above_band_gap_eV": 0.13, "onset_of_direct_absorption_at_10_per_μm_eV": 2.16, "direct_absorption_at_589_nm_per_μm": 9.1, "efficiency_of_an_ideal_solar_cell_0.5_μm_thick_by_direct_absorption_percent": 27.5}, "ground_state": {"method": "r²SCAN+rVV10", "program": "dft", "energy_above_hull_meV_per_atom": 7, "magnetic_order": "none"}, "notes_on_the_results": {"notes": ["Every transition is moved up by 0.48 eV, which makes the least direct gap 0.92 eV, as in HSE06. That is also its band gap.", "The transition across r²SCAN+rVV10's least direct gap, at Γ, is allowed: its Kane energy 2|p|²/m is 2.65 eV, as a mean over polarisations.", "Some polarisation reaches 1 per μm at 0.94 eV, and at 1.10 eV all of them do, a spread of 0.16 eV. The first polarisation lies nearly perpendicular to the ab plane and the last at 6° from a, 88° apart.", "Up to 8 eV, the mean ε₂, smoothed, has peaks of 7.3 at 2.7 eV, 5.8 at 3.6 eV and 9.3 at 5.1 eV.", "Light of 589 nm lies above the direct gap, so the index there is the real part of a complex one, which we haven't tested and which can change fast with the wavelength. The mean index rises by 0.2393 from 656 to 486 nm, for an Abbe number of 9.4, which doesn't count, since the crystal absorbs at or near those wavelengths.", "Sunlight (AM1.5G) offers 51.9 mA/cm² above the band gap of 0.92 eV, of which a film 500 nm thick on a mirror, with no reflection at its front, absorbs 47.2. With only the radiative loss of a perfect absorber with that gap, a film's efficiency would be 27.5%. That is as uncertain as the absorption near the edge.", "The shift exceeds the gap that it corrects, so the strength of the absorption near the edge is uncertain. If p, d or f levels of Te form a band edge, spin–orbit coupling mixes them, which can shrink the spread between polarisations.", "Spin–orbit coupling, which is left out, narrows the least direct gap by 0.14 eV, and may move the onsets by as much."]}, "run_times": {"this_property": ["HSE06 single point with band energies (8 atoms, 75 k-points, bands at 2 k-points): 42 s on 16 vCPUs (AMD EPYC).", "HSE06 single point (8 atoms, 75 k-points): 1.8 min on 16 vCPUs (AMD EPYC).", "r²SCAN+rVV10 single point with independent-particle optics, 2 runs (8 atoms, 128 k-points): 50 s (1 k-point for the optics, 12 empty bands) and 15 min (43 empty bands) on 4 vCPUs (AMD EPYC).", "Together these used 1.7 vCPU-hours."]}}